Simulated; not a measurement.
{"formula": "Ca2HfMoO6", "space_group": "P2_1/c", "property": "Bader charges", "method": {"name": "r²SCAN+U (U = 2.7 eV on Mo), with Bader's analysis of the density", "program": "our DFT code", "known_error": "In our tests on over 100 crystals, our DFT code's and VASP's mean charges of an element differed by 0.01 e in the median, and by about 0.3 e at most, in perchlorates, where our DFT code's match a calculation with all the electrons."}, "notes": ["A Bader charge is not an oxidation state: in a salt it's usually smaller, and in an alloy it also counts how the atoms share the space.", "Our own script averages the atoms' charges, and gives any maximum of the density on a bond between two like atoms of a non-metal or metalloid to those atoms.", "The values leave out spin–orbit coupling.", "The remaining notes are on the crystal's structure and ground state.", "The gap in r²SCAN+U may be too narrow, but a U on Mo or W can also open a gap in a crystal that is really a metal.", "r²SCAN+U can choose the wrong magnetic order, or give one to a crystal that really has none."], "values": {"mean_charges_e": {"Ca": 1.6, "Hf": 2.66, "Mo": 2.36, "O": -1.37}, "mean_basin_volumes_Å3": {"Ca": 11.6, "Hf": 9.8, "Mo": 10.5, "O": 13.4}}, "structure": {"cell": {"a": 5.532, "b": 5.695, "c": 9.623, "beta": 125.35}, "sites": [["Ca", "4e", 0.2651, 0.0512, 0.7493], ["Hf", "2a", 0, 0, 0], ["Mo", "2d", 0.5, 0, 0.5], ["O", "4e", 0.1538, 0.0337, 0.2541], ["O", "4e", 0.2551, 0.7063, 0.0563], ["O", "4e", 0.3553, 0.2087, 0.0521]], "relaxed_in": "r²SCAN+U (U = 2.7 eV on Mo)", "starting_structure": "a calculated one from the Alexandria database"}, "ground_state": {"method": "r²SCAN+U", "program": "our DFT code", "energy_above_hull_meV_per_atom": 10, "magnetic_order": "antiferromagnetic"}, "run_times": {"this_property": ["Our DFT code, r²SCAN+U single point with Bader charges (40 atoms, 96 k-points, spin-polarised): 2.3 min on 16 vCPUs (AMD EPYC)."]}}